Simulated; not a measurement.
{"material": "amorphous Sc₀.₈Al₀.₂O₁.₂₉N₀.₁₄ on GaN", "family": "amorphous insulators on GaN and silicon carbide", "design": {"channel": "GaN", "host": "Sc", "guest": "Al", "share": 0.2, "nitrogen": 0.1}, "what": "one cell of amorphous Sc₀.₈Al₀.₂O₁.₂₉N₀.₁₄", "formula": "Al9Sc36N7O57", "method": "Quenched from the melt with the learned potential PET-MAD, which also gave the vibrations, and relaxed with its cell in r²SCAN (our DFT code). The gap with vibrations is from one snapshot, so its difference from the gap at rest is noisy. A gap is at Γ. It passes over one filled level for every 20 anions, and up to as many empty ones that are spread over fewer than ten atoms. The optical permittivity is from r²SCAN in VASP.", "check_against_measurements": {"summary": "Barriers for holes were compared with 18 photoemission values from three groups, mostly of simple oxides on GaN. A change of insulator within one group's values was 0.63 eV off, against 1.03 eV for predicting no change, but among the metal oxides alone it was hardly better than predicting no change. Barriers for electrons failed the same check (1.6 eV off, no better than no change), and oxynitrides, the interface's own dipole and the other properties are unchecked.", "properties": {"barrier for holes": {"bar": "missed, with an error in a change of 0.63 eV, where 0.5 was allowed and predicting no change gives 1.03", "least_change_taken_as_resolved": "0.65 eV"}}, "failed": {"barrier for electrons": "an error in a change of 1.63 eV, against a bar of 0.50 and 1.60 for predicting no change"}}, "known_limit": "Against 12 measured cases on GaN and SiC, ten of this method's conduction edges were within about 0.8 eV, as often high as low. MgO's was about 3 eV too low, and that of an oxide of Al and Ti 1.5 eV too high. So a change in the barrier for electrons between insulators was no better than predicting none.", "caveats": ["By our own rule, a cell is partly crystallised if its cations' strongest Bragg peak is over half a perfect crystal's. Glassy ones have 0.15 to 0.4 of it, and some lie between.", "The hybrid's gaps of these glasses can miss those of real films by about 2 eV either way. Silica's is 9.9 eV against a measured 8.9 (Afanas'ev and Stesmans, 2000), and MgO's barriers on GaN are 2.3 eV for holes and 0.1 for electrons, against a measured 1.2 and 2.8 (Supardan and colleagues, 2019)."], "quench_ps": 14.1, "partly_crystallised": false, "gap_ev": {"r2scan": 3.664, "hse06": 4.726, "dielectric_dependent_pbe0": 5.396, "dielectric_dependent_pbe0_with_vibrations": 4.962}, "cations": {"Al": {"anions_around": 4.333, "median_bond_angstrom": 1.812}, "Sc": {"anions_around": 5.722, "median_bond_angstrom": 2.116}}, "largest_force_left_ev_angstrom": 0.038, "structure_from_learned_potential": {"lattice_angstrom": [[11.143, 0.0, 0.0], [0.0, 11.143, 0.0], [0.0, 0.0, 11.143]], "sites_fractional": [["O", 0.3583, 0.4584, 0.6008], ["O", 0.3146, 0.9669, 0.4305], ["O", 0.2475, 0.6821, 0.3032], ["Sc", 0.2743, 0.7901, 0.4642], ["N", 0.5144, 0.8114, 0.2768], ["O", 0.8667, 0.8254, 0.3226], ["Sc", 0.4234, 0.9852, 0.2778], ["Sc", 0.469, 0.5961, 0.6608], ["Sc", 0.6742, 0.4381, 0.8107], ["O", 0.1272, 0.4993, 0.1775], ["Sc", 0.3412, 0.4637, 0.1624], ["O", 0.6291, 0.5043, 0.6189], ["N", 0.6841, 0.7426, 0.4686], ["Sc", 0.9219, 0.8998, 0.1599], ["Sc", 0.1017, 0.1762, 0.147], ["O", 0.7536, 0.9798, 0.5], ["Sc", 0.0413, 0.0906, 0.653], ["Sc", 0.8172, 0.6444, 0.3512], ["O", 0.7518, 0.657, 0.1868], ["O", 0.5572, 0.2895, 0.4753], ["Al", 0.7929, 0.2025, 0.7562], ["Sc", 0.2866, 0.5365, 0.4418], ["Sc", 0.688, 0.4072, 0.4693], ["Sc", 0.6419, 0.4995, 0.1702], ["O", 0.7912, 0.5799, 0.7846], ["N", 0.1731, 0.6441, 0.5494], ["Sc", 0.2133, 0.2738, 0.4074], ["O", 0.4148, 0.2211, 0.7702], ["O", 0.4601, 0.7491, 0.9561], ["N", 0.786, 0.2525, 0.3995], ["Al", 0.0194, 0.5551, 0.521], ["O", 0.0758, 0.1372, 0.4837], ["O", 0.0483, 0.3241, 0.0514], ["O", 0.5839, 0.0448, 0.3407], ["Sc", 0.8986, 0.8713, 0.4944], ["O", 0.2655, 0.8703, 0.6452], ["Al", 0.9471, 0.5844, 0.8035], ["N", 0.7607, 0.0549, 0.8292], ["O", 0.3083, 0.6379, 0.774], ["Al", 0.0034, 0.4348, 0.2517], ["O", 0.8506, 0.4226, 0.2053], ["O", 0.7287, 0.4928, 0.0054], ["O", 0.3072, 0.8945, 0.1603], ["Sc", 0.3388, 0.0511, 0.6101], ["Sc", 0.7651, 0.638, 0.6106], ["Al", 0.553, 0.6809, 0.3762], ["Al", 0.5122, 0.2313, 0.0963], ["O", 0.2006, 0.3932, 0.8368], ["O", 0.9632, 0.9173, 0.9786], ["O", 0.837, 0.2053, 0.1088], ["Sc", 0.2583, 0.2244, 0.8542], ["N", 0.5293, 0.5483, 0.8372], ["Sc", 0.0908, 0.7922, 0.9666], ["Sc", 0.9474, 0.2859, 0.4787], ["O", 0.0201, 0.5162, 0.6878], ["O", 0.9696, 0.9282, 0.6702], ["O", 0.4006, 0.336, 0.062], ["Sc", 0.5579, 0.1124, 0.8052], ["O", 0.3111, 0.4026, 0.331], ["O", 0.0125, 0.7313, 0.8123], ["O", 0.0896, 0.87, 0.4647], ["O", 0.116, 0.4141, 0.5027], ["Sc", 0.8556, 0.8932, 0.8247], ["Al", 0.3908, 0.6034, 0.9116], ["O", 0.8597, 0.487, 0.4984], ["O", 0.2109, 0.1344, 0.0043], ["O", 0.5127, 0.7721, 0.7057], ["O", 0.4257, 0.6589, 0.4743], ["O", 0.0388, 0.296, 0.3095], ["Sc", 0.1394, 0.471, 0.9898], ["O", 0.0233, 0.7342, 0.1325], ["Al", 0.1099, 0.6481, 0.235], ["Sc", 0.6284, 0.8783, 0.5969], ["O", 0.7433, 0.7997, 0.7084], ["O", 0.3286, 0.2084, 0.5316], ["Sc", 0.744, 0.0825, 0.016], ["O", 0.5999, 0.1799, 0.9731], ["O", 0.907, 0.209, 0.6456], ["O", 0.031, 0.0232, 0.22], ["Sc", 0.8756, 0.3622, 0.0142], ["Sc", 0.4571, 0.3052, 0.616], ["O", 0.4479, 0.0908, 0.1319], ["O", 0.625, 0.3113, 0.1877], ["Sc", 0.6519, 0.1346, 0.4723], ["O", 0.481, 0.5731, 0.1893], ["Sc", 0.618, 0.7186, 0.8545], ["O", 0.4309, 0.9913, 0.8584], ["O", 0.1962, 0.113, 0.7281], ["O", 0.7625, 0.7749, 0.947], ["O", 0.7538, 0.9613, 0.15], ["O", 0.231, 0.8737, 0.9176], ["Sc", 0.0954, 0.7842, 0.647], ["Sc", 0.3602, 0.8346, 0.8006], ["Sc", 0.1407, 0.0144, 0.3633], ["Sc", 0.3295, 0.0026, 0.0178], ["O", 0.2276, 0.1489, 0.2759], ["Al", 0.7753, 0.2751, 0.2387], ["O", 0.6488, 0.2621, 0.7099], ["Sc", 0.2022, 0.5031, 0.6898], ["O", 0.8245, 0.3217, 0.8543], ["O", 0.9717, 0.5375, 0.9538], ["O", 0.6455, 0.5395, 0.3549], ["Sc", 0.3949, 0.7368, 0.1447], ["Sc", 0.6813, 0.8964, 0.307], ["O", 0.0012, 0.5798, 0.3402], ["N", 0.2799, 0.5899, 0.0317], ["Sc", 0.8316, 0.6416, 0.0343], ["O", 0.9311, 0.7003, 0.5519], ["O", 0.528, 0.0395, 0.6176]]}, "structure_after_r2scan": {"lattice_angstrom": [[10.854, 0.55, -0.074], [0.55, 11.084, -0.208], [-0.074, -0.208, 11.339]], "sites_fractional": [["O", 0.3666, 0.4494, 0.5917], ["O", 0.3058, 0.9607, 0.4355], ["O", 0.2386, 0.6893, 0.3028], ["Sc", 0.2517, 0.7946, 0.4785], ["N", 0.4886, 0.8236, 0.2768], ["O", 0.8593, 0.836, 0.3357], ["Sc", 0.4282, 0.0304, 0.3269], ["Sc", 0.4602, 0.5987, 0.6622], ["Sc", 0.6692, 0.4272, 0.7769], ["O", 0.1442, 0.4972, 0.172], ["Sc", 0.3395, 0.4695, 0.1617], ["O", 0.6264, 0.4982, 0.6075], ["N", 0.6704, 0.7567, 0.4724], ["Sc", 0.9209, 0.9065, 0.1786], ["Sc", 0.0679, 0.1786, 0.1421], ["O", 0.7723, 0.9939, 0.5546], ["Sc", 0.0388, 0.0621, 0.6219], ["Sc", 0.8178, 0.6542, 0.3552], ["O", 0.7402, 0.6893, 0.1921], ["O", 0.5917, 0.2765, 0.4773], ["Al", 0.7893, 0.1832, 0.7463], ["Sc", 0.2879, 0.5382, 0.4448], ["Sc", 0.6901, 0.4111, 0.4487], ["Sc", 0.6476, 0.5227, 0.1667], ["O", 0.7811, 0.5721, 0.775], ["N", 0.1658, 0.6502, 0.5505], ["Sc", 0.2292, 0.2727, 0.3868], ["O", 0.3943, 0.2085, 0.7362], ["O", 0.4536, 0.7495, 0.9508], ["N", 0.811, 0.2533, 0.3732], ["Al", 0.0264, 0.5552, 0.5254], ["O", 0.1033, 0.1561, 0.482], ["O", 0.0347, 0.3475, 0.0711], ["O", 0.6021, 0.0257, 0.3752], ["Sc", 0.9028, 0.8566, 0.5241], ["O", 0.2899, 0.8619, 0.645], ["Al", 0.9387, 0.5924, 0.8074], ["N", 0.757, 0.0456, 0.8235], ["O", 0.2902, 0.6208, 0.7653], ["Al", 0.0098, 0.4308, 0.2222], ["O", 0.8418, 0.4332, 0.1951], ["O", 0.7238, 0.5321, 0.003], ["O", 0.2484, 0.8851, 0.1091], ["Sc", 0.331, 0.0516, 0.605], ["Sc", 0.7573, 0.6324, 0.6055], ["Al", 0.5394, 0.7016, 0.3882], ["Al", 0.517, 0.2335, 0.1051], ["O", 0.1951, 0.3759, 0.8365], ["O", 0.9519, 0.9311, 0.9976], ["O", 0.8584, 0.2081, 0.0952], ["Sc", 0.2536, 0.1941, 0.8491], ["N", 0.5164, 0.5289, 0.8319], ["Sc", 0.1243, 0.8035, 0.9932], ["Sc", 0.9594, 0.2966, 0.4728], ["O", 0.0206, 0.5276, 0.6874], ["O", 0.9991, 0.9063, 0.6915], ["O", 0.3831, 0.3261, 0.0637], ["Sc", 0.5504, 0.1163, 0.8192], ["O", 0.3238, 0.4017, 0.3256], ["O", 0.0152, 0.7241, 0.8449], ["O", 0.0711, 0.9129, 0.4764], ["O", 0.1308, 0.413, 0.5032], ["Sc", 0.8732, 0.8801, 0.8267], ["Al", 0.3744, 0.6129, 0.9054], ["O", 0.8613, 0.4682, 0.4999], ["O", 0.1808, 0.141, 0.0048], ["O", 0.545, 0.7506, 0.7243], ["O", 0.4175, 0.6617, 0.4786], ["O", 0.0526, 0.301, 0.3005], ["Sc", 0.1412, 0.4687, 0.9858], ["O", 0.0117, 0.7317, 0.1343], ["Al", 0.1046, 0.6442, 0.2353], ["Sc", 0.6425, 0.8855, 0.613], ["O", 0.7901, 0.7948, 0.6859], ["O", 0.3689, 0.1802, 0.4872], ["Sc", 0.771, 0.0731, 0.008], ["O", 0.6038, 0.1706, 0.9844], ["O", 0.8932, 0.1948, 0.6253], ["O", 0.0127, 0.0384, 0.2318], ["Sc", 0.8631, 0.3803, 0.9983], ["Sc", 0.4681, 0.2884, 0.6005], ["O", 0.4646, 0.1022, 0.1675], ["O", 0.6271, 0.3269, 0.1796], ["Sc", 0.7133, 0.1331, 0.4557], ["O", 0.4728, 0.5785, 0.1658], ["Sc", 0.6226, 0.6792, 0.8782], ["O", 0.3978, 0.0373, 0.9037], ["O", 0.1836, 0.1027, 0.7147], ["O", 0.7658, 0.7727, 0.9356], ["O", 0.7463, 0.9687, 0.1483], ["O", 0.2225, 0.8486, 0.8626], ["Sc", 0.1477, 0.769, 0.7179], ["Sc", 0.393, 0.8733, 0.8076], ["Sc", 0.136, 0.0234, 0.3607], ["Sc", 0.3219, 0.0397, 0.0699], ["O", 0.239, 0.1261, 0.2568], ["Al", 0.7852, 0.2843, 0.22], ["O", 0.6319, 0.2483, 0.7132], ["Sc", 0.2061, 0.4741, 0.6898], ["O", 0.8163, 0.3073, 0.8469], ["O", 0.961, 0.5292, 0.9483], ["O", 0.6407, 0.5563, 0.3493], ["Sc", 0.3759, 0.746, 0.1506], ["Sc", 0.6696, 0.8776, 0.2775], ["O", 0.9986, 0.5703, 0.3236], ["N", 0.2576, 0.6103, 0.0211], ["Sc", 0.8448, 0.6659, 0.0481], ["O", 0.9104, 0.6777, 0.517], ["O", 0.4944, 0.9901, 0.684]]}, "run_times": ["r²SCAN and HSE06 on the channel's crystal in our DFT code (4 atoms): 11 s on 16 vCPUs (Intel Xeon).", "melt, quench and vibrations of the glass with PET-MAD, 6 runs (109 atoms): 1,763 to 2,890 s each on 4 vCPUs (AMD EPYC).", "r²SCAN relaxation of the glass in our DFT code, 6 runs (109 atoms): 125 to 266 s each on 16 vCPUs (AMD EPYC, Intel Xeon).", "levels of the glass in our DFT code, once with HSE06 and twice with dielectric-dependent PBE0, 6 runs (109 atoms): 244 to 456 s each on 16 vCPUs (AMD EPYC, Intel Xeon).", "melt and quench of the insulator on the channel with PET-MAD, 10 runs (298 atoms): 784 to 1,813 s each on 16 vCPUs (AMD EPYC, Intel Xeon).", "r²SCAN relaxation of the stack in our DFT code, 10 runs (388 atoms): 378 to 785 s each on 16 vCPUs (AMD EPYC, Intel Xeon)."]}